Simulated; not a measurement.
{"formula": "Cs2HgCl4", "space_group": "Pnma", "property": "relaxed structure and ground state", "method": {"name": "PBE+D3", "program": "dft", "in_general": "The crystal is relaxed with density functional theory in a plane-wave PAW code, using PBE+D3, with spin. That is PBE, a GGA functional, with the D3(BJ) correction for dispersion forces. DFT starts from a learned potential's guess (PET-MAD or PET-OMat) where that lies near the starting structure, and from the starting structure too where the guess goes far. A few collinear magnetic orders are tried wherever a moment survives, and the relaxation keeps the starting symmetry unless such an order lowers it. All this is at 0 K, for perfectly ordered crystals, without zero-point energy, spin–orbit coupling or a Hubbard U."}, "values": {"volume_Å3_per_atom": 36.1, "density_g_per_cm3": 4.0, "formation_energy_eV_per_atom": -1.567, "band_gap_eV": 2.95, "least_direct_gap_eV": 2.95, "magnetic_order": "none"}, "structure": {"cell": {"a": 9.943, "b": 7.56, "c": 13.448}, "sites": [["Cs", "4c", 0.0196, 0.25, 0.1743], ["Cs", "4c", 0.3818, 0.25, 0.9187], ["Hg", "4c", 0.2857, 0.25, 0.5776], ["Cl", "4c", 0.0335, 0.25, 0.9074], ["Cl", "4c", 0.1823, 0.25, 0.404], ["Cl", "8d", 0.1711, 0.5158, 0.6522]], "relaxed_in": "PBE+D3", "starting_structure": "a calculated one from the Materials Project", "before_relaxation": {"space_group": "Pnma", "cell": {"a": 9.948, "b": 7.573, "c": 13.672}, "sites": [["Cs", "4c", 0.0157, 0.25, 0.1773], ["Cs", "4c", 0.3851, 0.25, 0.9252], ["Hg", "4c", 0.2881, 0.25, 0.5756], ["Cl", "4c", 0.0354, 0.25, 0.9144], ["Cl", "4c", 0.1788, 0.25, 0.4069], ["Cl", "8d", 0.1754, 0.5139, 0.6519]]}}, "notes_on_the_results": {"notes": ["Relaxed Cs₂HgCl₄: space group Pnma, 28 atoms in the primitive cell, 36.10 Å³ per atom, 4.00 g/cm³", "Neighbours: Cs1 has 9 Cl at 3.49 to 3.97 Å. Cs2 has 8 Cl at 3.47 to 3.84 Å. Hg has 4 Cl (1 at 2.47, 2 at 2.52 and 1 at 2.55 Å) [HgCl₄ tetrahedron, angles 101 to 118°]. Cl1 has 1 Hg at 2.47 Å and 4 Cs (1 at 3.47, 1 at 3.59 and 2 at 3.97 Å). Cl2 has 1 Hg at 2.55 Å and 5 Cs at 3.49 to 3.84 Å. Cl3 has 1 Hg at 2.52 Å and 4 Cs (1 at 3.49, 1 at 3.56 and 2 at 3.64 Å).", "Formation energy: −1.567 eV per atom, from bcc Cs (space group Im-3m), bcc Hg (space group Im-3m; PBE+D3 puts this form 10 meV per atom lower than α-Hg) and Cl₂ molecules.", "Magnetism: no moments survive from a start with parallel spins.", "Band gap (PBE+D3): 2.95 eV, direct, at Γ."]}, "run_times": {"this_calculation": ["The learned potential PET-MAD, first guess at the structure, which DFT may not use (28 atoms): 12 s on 4 vCPUs (AMD EPYC).", "PBE+D3 single point (28 atoms, 12 k-points, spin-polarised): 80 s on 4 vCPUs (Intel Xeon).", "PBE+D3 relaxation, 2 runs (28 atoms): 14 s (54 k-points, 2 steps) and 16 s (12 k-points, 6 steps) on 16 vCPUs.", "PBE+D3 single point with band energies (28 atoms, 12 k-points, bands at 28 k-points): 17 s on 16 vCPUs (Intel Xeon).", "PBE+D3 single point with band energies (28 atoms, 12 k-points, bands at 4 k-points): 14 s on 4 vCPUs (AMD EPYC).", "s-dftd3, D3 dispersion energies at several volumes (28 atoms): 1 s on 4 vCPUs (AMD EPYC).", "Together these used 20 vCPU-minutes."]}}